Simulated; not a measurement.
{"formula": "La2PdGa3", "space_group": "Fmmm", "property": "relaxed structure and formation energy", "method": {"name": "r²SCAN", "program": "dft", "known_error": "On alloys and other crystals with few anions or none in our tests, it missed measured formation enthalpies by 0.05 eV per atom and volumes by 1.5% on average. Its competing phases and elements may have used any of our builds. Put on one zero, their energies agreed within 0.13 meV per atom in nine of ten, but about one magnetic run in fifty ended in another state."}, "notes": ["A learned potential took the relaxation's first steps, and DFT finished it. No distortion of lower symmetry was looked for, except any that an order of spins or orbitals brings, so the crystal may be unstable against one.", "The hull is built from a list of measured and predicted phases of these elements, in the same method. Most of those were relaxed by a learned potential and then loosely by DFT, which in a few left the potential's cell as it was.", "In our tests the cohesive energies of 22 transition metals missed by 0.4 eV per atom on average, and a compound carries its elements' errors in proportion.", "The states at the Fermi level are averaged over about 0.1 eV.", "A label such as La1 counts that element's sites, in the structure's order.", "The formation energy is relative to double hcp La, fcc Pd (ferromagnetic in r²SCAN, unlike the real metal; the moments lower that metal by about 10 meV per Pd atom) and α-Ga.", "Our list of phases has no other structure of this formula, so none was compared."], "structure": {"cell": {"a": 8.233, "b": 8.889, "c": 15.409}, "sites": [["La", "8f", 0.25, 0.25, 0.25], ["La", "8g", 0.2316, 0, 0], ["Pd", "8i", 0, 0, 0.1675], ["Ga", "8i", 0, 0, 0.3356], ["Ga", "16m", 0, 0.2439, 0.4168]], "relaxed_in": "r²SCAN", "before_relaxation": {"source": "a calculated one from the Alexandria database", "space_group": "Fmmm", "cell": {"a": 7.958, "b": 9.024, "c": 15.689}, "sites": [["La", "8f", 0.25, 0.25, 0.25], ["La", "8g", 0.2324, 0, 0], ["Pd", "8i", 0, 0, 0.1687], ["Ga", "8i", 0, 0, 0.3356], ["Ga", "16m", 0, 0.2461, 0.4164]]}}, "values": {"formation_energy_eV_per_atom": -0.817, "energy_above_hull_meV_per_atom": 38, "cohesive_energy_eV_per_atom": 4.23, "band_gap_eV": 0.0, "states_at_fermi_level_per_eV_per_atom": 0.69, "unenhanced_sommerfeld_coefficient_mJ_per_K2_per_mol_of_atoms": 1.62, "density_g_per_cm3": 6.99, "volume_Å3_per_atom": 23.49, "magnetic_order": "none", "dimensions_of_bonding": 3, "is_polar": false, "nearest_neighbours_Å": {"Ga–Ga": 2.5, "Pd–Ga": 2.59, "La–Pd": 3.21}, "neighbours": {"La1": "4 Pd at 3.29 Å and 8 Ga (4 at 3.29 and 4 at 3.30 Å)", "La2": "2 Pd at 3.21 Å, 10 Ga (4 at 3.23, 4 at 3.35 and 2 at 3.36 Å) and 1 La at 3.81 Å", "Pd": "3 Ga (1 at 2.59 and 2 at 2.62 Å) and 6 La (2 at 3.21 and 4 at 3.29 Å)", "Ga1": "2 Ga at 2.50 Å, 1 Pd at 2.59 Å and 6 La (4 at 3.30 and 2 at 3.36 Å)", "Ga2": "2 Ga at 2.50 and 2.56 Å, 1 Pd at 2.62 Å and 6 La (2 at 3.23, 2 at 3.29 and 2 at 3.35 Å)"}, "lowest_mixture_of_other_formulas": [{"formula": "LaGa2", "space_group": "P6/mmm", "share_of_atoms": 0.5, "formation_energy_eV_per_atom": -0.819, "structure_is_from": "the Materials Project"}, {"formula": "LaPdGa", "space_group": "Pnma", "share_of_atoms": 0.5, "formation_energy_eV_per_atom": -0.89, "structure_is_by_analogy": true}], "energy_above_that_mixture_meV_per_atom": 38}, "notes_on_the_results": {"notes": ["The relaxed crystal is itself among the listed phases, one from Alexandria.", "No lower state came from starting with parallel or opposed spins."]}, "run_times": {"relaxation_and_ground_state": ["The learned potential PET-MAD, first guess at the structure, which DFT may not use (12 atoms): 12 s on 4 vCPUs (AMD EPYC).", "r²SCAN single point, 7 runs (12 atoms): from 11 s (128 k-points, light settings) to 26 s (128 k-points, spin-polarised, light settings) on 4 vCPUs (AMD EPYC), summing to 2.3 min.", "r²SCAN single point, 5 runs: from 12 s (12 atoms, 360 k-points) to 33 s (24 atoms, 72 k-points, spin-polarised, light settings) on 16 vCPUs (AMD EPYC), summing to 1.7 min.", "r²SCAN relaxation (12 atoms, 147 k-points, 6 steps): 15 s on 16 vCPUs (AMD EPYC).", "r²SCAN single point with band energies (12 atoms, 189 k-points, bands at 137 k-points): 18 s on 16 vCPUs (AMD EPYC).", "Together these used 45 vCPU-minutes."]}}